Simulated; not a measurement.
{"material": "amorphous Zr₁O₁.₄₅N₀.₃₆ on 4H-SiC", "family": "amorphous insulators on GaN and silicon carbide", "design": {"channel": "4H-SiC", "host": "Zr", "guest": null, "share": 0.5, "nitrogen": 0.2}, "what": "one periodic stack of partly crystallised Zr₁O₁.₄₅N₀.₃₆ and 4H-SiC(0001), with two interfaces", "formula": "Zr34C120H24N14O59Si120", "method": "Quenched from the melt with the learned potential PET-MAD, and partly relaxed in r²SCAN with the channel's inner planes held. The barriers use this stack's line-up, HSE06 edges for the channel, and dielectric-dependent PBE0 edges for the vibrating glass. The channel is two mirrored halves, whose backs are capped with hydrogen and face each other across a gap.", "check_against_measurements": {"summary": "Barriers for holes were compared with 18 photoemission values from three groups, mostly of simple oxides on GaN. A change of insulator within one group's values was 0.63 eV off, against 1.03 eV for predicting no change, but among the metal oxides alone it was hardly better than predicting no change. Barriers for electrons failed the same check (1.6 eV off, no better than no change), and oxynitrides, the interface's own dipole and the other properties are unchecked.", "properties": {"barrier for holes": {"bar": "missed, with an error in a change of 0.63 eV, where 0.5 was allowed and predicting no change gives 1.03", "least_change_taken_as_resolved": "0.65 eV"}}, "failed": {"barrier for electrons": "an error in a change of 1.63 eV, against a bar of 0.50 and 1.60 for predicting no change"}}, "known_limit": "Against 12 measured cases on GaN and SiC, ten of this method's conduction edges were within about 0.8 eV, as often high as low. MgO's was about 3 eV too low, and that of an oxide of Al and Ti 1.5 eV too high. So a change in the barrier for electrons between insulators was no better than predicting none.", "caveats": ["By our own rule, a cell is partly crystallised if its cations' strongest Bragg peak is over half a perfect crystal's. Glassy ones have 0.15 to 0.4 of it, and some lie between.", "The hybrid's gaps of these glasses can miss those of real films by about 2 eV either way. Silica's is 9.9 eV against a measured 8.9 (Afanas'ev and Stesmans, 2000), and MgO's barriers on GaN are 2.3 eV for holes and 0.1 for electrons, against a measured 1.2 and 2.8 (Supardan and colleagues, 2019)."], "quench_ps": 13.8, "partly_crystallised": true, "strongest_bragg_peak_of_the_cations": 0.694, "barriers_ev": {"electrons": -0.018, "holes": 1.02}, "r2scan_gap_at_one_k_point_ev": 2.217, "largest_force_left_ev_angstrom": 0.03, "structure_from_learned_potential": {"lattice_angstrom": [[9.228, 5.328, 0.0], [-9.228, 5.328, 0.0], [0.0, 0.0, 43.892]], "sites_fractional": [["Si", 0.0034, 0.5016, 0.6259], ["Si", 0.1725, 0.8367, 0.6242], ["Si", 0.0036, 0.0049, 0.6241], ["Si", 0.171, 0.3359, 0.6227], ["Si", 0.3352, 0.668, 0.625], ["Si", 0.3368, 0.1706, 0.6243], ["Si", 0.5031, 0.5048, 0.6242], ["Si", 0.6727, 0.8378, 0.6266], ["Si", 0.504, 0.0053, 0.6262], ["Si", 0.6672, 0.3386, 0.6231], ["Si", 0.8378, 0.6667, 0.6251], ["Si", 0.8336, 0.1742, 0.6233], ["C", 0.1697, 0.669, 0.6106], ["C", 0.3373, 0.0039, 0.6104], ["C", 0.1695, 0.168, 0.6097], ["C", 0.3371, 0.5044, 0.6097], ["C", 0.5041, 0.8361, 0.612], ["C", 0.5001, 0.3374, 0.6097], ["C", 0.6716, 0.6715, 0.6113], ["C", 0.8357, 0.0045, 0.6112], ["C", 0.6666, 0.1702, 0.6096], ["C", 0.8373, 0.5019, 0.6099], ["C", 0.0038, 0.8369, 0.6111], ["C", 0.0031, 0.3363, 0.6099], ["Si", 0.1671, 0.6669, 0.5673], ["Si", 0.3342, 0.0007, 0.5672], ["Si", 0.167, 0.1665, 0.5667], ["Si", 0.3341, 0.5012, 0.5668], ["Si", 0.5008, 0.8337, 0.5679], ["Si", 0.4997, 0.3339, 0.5668], ["Si", 0.6674, 0.6676, 0.5675], ["Si", 0.8333, 0.0003, 0.5673], ["Si", 0.6663, 0.167, 0.5669], ["Si", 0.8343, 0.5003, 0.5671], ["Si", 0.0006, 0.8338, 0.5673], ["Si", 0.0002, 0.3341, 0.5669], ["C", 0.1667, 0.5, 0.5528], ["C", 0.3333, 0.8333, 0.5528], ["C", 0.1667, 1.0, 0.5528], ["C", 0.3333, 0.3333, 0.5528], ["C", 0.5, 0.6667, 0.5528], ["C", 0.5, 0.1667, 0.5528], ["C", 0.6667, 0.5, 0.5528], ["C", 0.8333, 0.8333, 0.5528], ["C", 0.6667, 1.0, 0.5528], ["C", 0.8333, 0.3333, 0.5528], ["C", 0.0, 0.6667, 0.5528], ["C", 0.0, 0.1667, 0.5528], ["Si", 0.1667, 0.5, 0.5096], ["Si", 0.3333, 0.8333, 0.5096], ["Si", 0.1667, 1.0, 0.5096], ["Si", 0.3333, 0.3333, 0.5096], ["Si", 0.5, 0.6667, 0.5096], ["Si", 0.5, 0.1667, 0.5096], ["Si", 0.6667, 0.5, 0.5096], ["Si", 0.8333, 0.8333, 0.5096], ["Si", 0.6667, 1.0, 0.5096], ["Si", 0.8333, 0.3333, 0.5096], ["Si", 0.0, 0.6667, 0.5096], ["Si", 0.0, 0.1667, 0.5096], ["C", 0.1667, 0.6667, 0.4953], ["C", 0.3333, 0.0, 0.4953], ["C", 0.1667, 0.1667, 0.4953], ["C", 0.3333, 0.5, 0.4953], ["C", 0.5, 0.8333, 0.4953], ["C", 0.5, 0.3333, 0.4953], ["C", 0.6667, 0.6667, 0.4953], ["C", 0.8333, 0.0, 0.4953], ["C", 0.6667, 0.1667, 0.4953], ["C", 0.8333, 0.5, 0.4953], ["C", 0.0, 0.8333, 0.4953], ["C", 0.0, 0.3333, 0.4953], ["Si", 0.1667, 0.6667, 0.4522], ["Si", 0.3333, 0.0, 0.4522], ["Si", 0.1667, 0.1667, 0.4522], ["Si", 0.3333, 0.5, 0.4522], ["Si", 0.5, 0.8333, 0.4522], ["Si", 0.5, 0.3333, 0.4522], ["Si", 0.6667, 0.6667, 0.4522], ["Si", 0.8333, 0.0, 0.4522], ["Si", 0.6667, 0.1667, 0.4522], ["Si", 0.8333, 0.5, 0.4522], ["Si", 0.0, 0.8333, 0.4522], ["Si", 0.0, 0.3333, 0.4522], ["C", 1.0, 0.5, 0.438], ["C", 0.1667, 0.8333, 0.438], ["C", 0.0, 0.0, 0.438], ["C", 0.1667, 0.3333, 0.438], ["C", 0.3333, 0.6667, 0.438], ["C", 0.3333, 0.1667, 0.438], ["C", 0.5, 0.5, 0.438], ["C", 0.6667, 0.8333, 0.438], ["C", 0.5, 1.0, 0.438], ["C", 0.6667, 0.3333, 0.438], ["C", 0.8333, 0.6667, 0.438], ["C", 0.8333, 0.1667, 0.438], ["Si", 1.0, 0.5, 0.3949], ["Si", 0.1667, 0.8333, 0.3949], ["Si", 0.0, 0.0, 0.3949], ["Si", 0.1667, 0.3333, 0.3949], ["Si", 0.3333, 0.6667, 0.3949], ["Si", 0.3333, 0.1667, 0.3949], ["Si", 0.5, 0.5, 0.3949], ["Si", 0.6667, 0.8333, 0.3949], ["Si", 0.5, 1.0, 0.3949], ["Si", 0.6667, 0.3333, 0.3949], ["Si", 0.8333, 0.6667, 0.3949], ["Si", 0.8333, 0.1667, 0.3949], ["C", 0.1667, 0.6667, 0.3805], ["C", 0.3333, 0.0, 0.3805], ["C", 0.1667, 0.1667, 0.3805], ["C", 0.3333, 0.5, 0.3805], ["C", 0.5, 0.8333, 0.3805], ["C", 0.5, 0.3333, 0.3805], ["C", 0.6667, 0.6667, 0.3805], ["C", 0.8333, 0.0, 0.3805], ["C", 0.6667, 0.1667, 0.3805], ["C", 0.8333, 0.5, 0.3805], ["C", 0.0, 0.8333, 0.3805], ["C", 0.0, 0.3333, 0.3805], ["H", 0.1667, 0.6667, 0.3561], ["H", 0.3333, 0.0, 0.3561], ["H", 0.1667, 0.1667, 0.3561], ["H", 0.3333, 0.5, 0.3561], ["H", 0.5, 0.8333, 0.3561], ["H", 0.5, 0.3333, 0.3561], ["H", 0.6667, 0.6667, 0.3561], ["H", 0.8333, 0.0, 0.3561], ["H", 0.6667, 0.1667, 0.3561], ["H", 0.8333, 0.5, 0.3561], ["H", 0.0, 0.8333, 0.3561], ["H", 0.0, 0.3333, 0.3561], ["Si", 0.0004, 0.5019, 0.9993], ["Si", 0.1635, 0.8331, 0.9995], ["Si", 0.0027, 0.0019, 0.9994], ["Si", 0.165, 0.3345, 0.9988], ["Si", 0.3307, 0.6659, 0.0006], ["Si", 0.3355, 0.167, 0.9998], ["Si", 0.4991, 0.4989, 0.9989], ["Si", 0.6653, 0.831, 0.9996], ["Si", 0.496, 0.9945, 0.0019], ["Si", 0.6661, 0.3354, 0.0008], ["Si", 0.8286, 0.6647, 0.001], ["Si", 0.8317, 0.167, 0.9984], ["C", 0.1645, 0.6677, 0.0143], ["C", 0.3309, 0.998, 0.0142], ["C", 0.1681, 0.1688, 0.0135], ["C", 0.3318, 0.4987, 0.0135], ["C", 0.4996, 0.8313, 0.0149], ["C", 0.4995, 0.3336, 0.0144], ["C", 0.6637, 0.6657, 0.0144], ["C", 0.8335, 0.0003, 0.0129], ["C", 0.6644, 0.1654, 0.0136], ["C", 0.8337, 0.4998, 0.0144], ["C", 0.9979, 0.8335, 0.0139], ["C", 0.9981, 0.3337, 0.0134], ["Si", 0.166, 0.6668, 0.0573], ["Si", 0.3327, 0.9995, 0.0575], ["Si", 0.167, 0.1675, 0.057], ["Si", 0.333, 0.4994, 0.0569], ["Si", 0.5001, 0.8328, 0.0577], ["Si", 0.4997, 0.3335, 0.0574], ["Si", 0.6659, 0.6665, 0.0574], ["Si", 0.8335, 0.0001, 0.0568], ["Si", 0.6666, 0.1665, 0.0572], ["Si", 0.8337, 0.4999, 0.0574], ["Si", 0.9997, 0.8335, 0.0572], ["Si", 0.9997, 0.3335, 0.0569], ["C", 0.1667, 0.5, 0.0716], ["C", 0.3333, 0.8333, 0.0716], ["C", 0.1667, 1.0, 0.0716], ["C", 0.3333, 0.3333, 0.0716], ["C", 0.5, 0.6667, 0.0716], ["C", 0.5, 0.1667, 0.0716], ["C", 0.6667, 0.5, 0.0716], ["C", 0.8333, 0.8333, 0.0716], ["C", 0.6667, 1.0, 0.0716], ["C", 0.8333, 0.3333, 0.0716], ["C", 0.0, 0.6667, 0.0716], ["C", 0.0, 0.1667, 0.0716], ["Si", 0.1667, 0.5, 0.1147], ["Si", 0.3333, 0.8333, 0.1147], ["Si", 0.1667, 1.0, 0.1147], ["Si", 0.3333, 0.3333, 0.1147], ["Si", 0.5, 0.6667, 0.1147], ["Si", 0.5, 0.1667, 0.1147], ["Si", 0.6667, 0.5, 0.1147], ["Si", 0.8333, 0.8333, 0.1147], ["Si", 0.6667, 1.0, 0.1147], ["Si", 0.8333, 0.3333, 0.1147], ["Si", 0.0, 0.6667, 0.1147], ["Si", 0.0, 0.1667, 0.1147], ["C", 0.1667, 0.6667, 0.1291], ["C", 0.3333, 0.0, 0.1291], ["C", 0.1667, 0.1667, 0.1291], ["C", 0.3333, 0.5, 0.1291], ["C", 0.5, 0.8333, 0.1291], ["C", 0.5, 0.3333, 0.1291], ["C", 0.6667, 0.6667, 0.1291], ["C", 0.8333, 0.0, 0.1291], ["C", 0.6667, 0.1667, 0.1291], ["C", 0.8333, 0.5, 0.1291], ["C", 0.0, 0.8333, 0.1291], ["C", 0.0, 0.3333, 0.1291], ["Si", 0.1667, 0.6667, 0.1721], ["Si", 0.3333, 0.0, 0.1721], ["Si", 0.1667, 0.1667, 0.1721], ["Si", 0.3333, 0.5, 0.1721], ["Si", 0.5, 0.8333, 0.1721], ["Si", 0.5, 0.3333, 0.1721], ["Si", 0.6667, 0.6667, 0.1721], ["Si", 0.8333, 0.0, 0.1721], ["Si", 0.6667, 0.1667, 0.1721], ["Si", 0.8333, 0.5, 0.1721], ["Si", 0.0, 0.8333, 0.1721], ["Si", 0.0, 0.3333, 0.1721], ["C", 1.0, 0.5, 0.1863], ["C", 0.1667, 0.8333, 0.1863], ["C", 0.0, 0.0, 0.1863], ["C", 0.1667, 0.3333, 0.1863], ["C", 0.3333, 0.6667, 0.1863], ["C", 0.3333, 0.1667, 0.1863], ["C", 0.5, 0.5, 0.1863], ["C", 0.6667, 0.8333, 0.1863], ["C", 0.5, 1.0, 0.1863], ["C", 0.6667, 0.3333, 0.1863], ["C", 0.8333, 0.6667, 0.1863], ["C", 0.8333, 0.1667, 0.1863], ["Si", 1.0, 0.5, 0.2295], ["Si", 0.1667, 0.8333, 0.2295], ["Si", 0.0, 0.0, 0.2295], ["Si", 0.1667, 0.3333, 0.2295], ["Si", 0.3333, 0.6667, 0.2295], ["Si", 0.3333, 0.1667, 0.2295], ["Si", 0.5, 0.5, 0.2295], ["Si", 0.6667, 0.8333, 0.2295], ["Si", 0.5, 1.0, 0.2295], ["Si", 0.6667, 0.3333, 0.2295], ["Si", 0.8333, 0.6667, 0.2295], ["Si", 0.8333, 0.1667, 0.2295], ["C", 0.1667, 0.6667, 0.2438], ["C", 0.3333, 0.0, 0.2438], ["C", 0.1667, 0.1667, 0.2438], ["C", 0.3333, 0.5, 0.2438], ["C", 0.5, 0.8333, 0.2438], ["C", 0.5, 0.3333, 0.2438], ["C", 0.6667, 0.6667, 0.2438], ["C", 0.8333, 0.0, 0.2438], ["C", 0.6667, 0.1667, 0.2438], ["C", 0.8333, 0.5, 0.2438], ["C", 0.0, 0.8333, 0.2438], ["C", 0.0, 0.3333, 0.2438], ["H", 0.1667, 0.6667, 0.2682], ["H", 0.3333, 0.0, 0.2682], ["H", 0.1667, 0.1667, 0.2682], ["H", 0.3333, 0.5, 0.2682], ["H", 0.5, 0.8333, 0.2682], ["H", 0.5, 0.3333, 0.2682], ["H", 0.6667, 0.6667, 0.2682], ["H", 0.8333, 0.0, 0.2682], ["H", 0.6667, 0.1667, 0.2682], ["H", 0.8333, 0.5, 0.2682], ["H", 0.0, 0.8333, 0.2682], ["H", 0.0, 0.3333, 0.2682], ["O", 0.2442, 0.1774, 0.718], ["Zr", 0.4625, 0.6052, 0.8641], ["Zr", 0.2227, 0.7705, 0.8694], ["O", 0.665, 0.3357, 0.9631], ["Zr", 0.4981, 0.1142, 0.8703], ["O", 0.6906, 0.8452, 0.6653], ["O", 0.5048, 0.8077, 0.7174], ["O", 0.0113, 0.8499, 0.9108], ["N", 0.456, 0.5341, 0.8154], ["Zr", 0.977, 0.1457, 0.9329], ["N", 0.1939, 0.8201, 0.7836], ["O", 0.012, 0.5179, 0.961], ["O", 0.4885, 0.9751, 0.7687], ["O", 0.0615, 0.7907, 0.851], ["Zr", 0.6871, 0.9629, 0.8653], ["Zr", 0.2074, 0.0188, 0.9305], ["O", 0.3135, 0.9676, 0.8973], ["Zr", 0.9307, 0.5915, 0.6952], ["O", 0.3649, 0.6536, 0.9031], ["O", 0.6453, 0.525, 0.7111], ["N", 0.37, 0.5002, 0.7134], ["Zr", 0.8198, 0.2499, 0.8048], ["O", 0.5626, 0.2483, 0.909], ["Zr", 0.6539, 0.9292, 0.754], ["O", 0.2575, 0.4133, 0.8571], ["O", 0.6558, 0.3397, 0.6601], ["O", 0.6535, 0.8238, 0.9619], ["O", 0.8096, 0.3932, 0.7163], ["O", 0.0244, 0.2521, 0.7119], ["Zr", 0.6828, 0.7117, 0.8065], ["O", 0.9963, 0.2745, 0.8337], ["Zr", 0.3975, 0.8371, 0.8048], ["O", 0.0072, 0.0145, 0.6626], ["O", 0.525, 0.2307, 0.7198], ["O", 0.3002, 0.9565, 0.7179], ["O", 0.1902, 0.3474, 0.7765], ["Zr", 0.6882, 0.4321, 0.7511], ["O", 0.0785, 0.0449, 0.8457], ["O", 0.6145, 0.8684, 0.8008], ["N", 0.7057, 0.7673, 0.8554], ["O", 0.3417, 0.1379, 0.8004], ["Zr", 0.3514, 0.1097, 0.7547], ["Zr", 0.1553, 0.4579, 0.6912], ["N", 0.5974, 0.001, 0.9038], ["Zr", 0.6442, 0.153, 0.9387], ["O", 0.0205, 0.0168, 0.9616], ["Zr", 0.4945, 0.8067, 0.9358], ["Zr", 0.1802, 0.5168, 0.931], ["O", 0.8538, 0.1286, 0.7759], ["O", 0.1431, 0.6232, 0.7181], ["O", 0.2989, 0.6318, 0.7791], ["O", 0.676, 0.282, 0.7826], ["Zr", 0.6055, 0.4503, 0.927], ["O", 0.3304, 0.6644, 0.6634], ["Zr", 0.1018, 0.6278, 0.7642], ["Zr", 0.3667, 0.8438, 0.6915], ["N", 0.3256, 0.6677, 0.9619], ["Zr", 0.088, 0.2158, 0.8692], ["N", 0.015, 0.5024, 0.6648], ["Zr", 0.9294, 0.828, 0.7534], ["Zr", 0.4101, 0.5225, 0.7609], ["O", 0.8223, 0.1795, 0.6609], ["Zr", 0.9243, 0.8644, 0.8703], ["Zr", 0.0474, 0.168, 0.7529], ["O", 0.6962, 0.5245, 0.7975], ["O", 0.0056, 0.8107, 0.7102], ["O", 0.1873, 0.846, 0.6623], ["O", 0.4944, 0.9824, 0.9632], ["N", 0.4596, 0.3559, 0.7609], ["O", 0.5149, 0.5109, 0.8959], ["O", 0.7124, 0.0782, 0.7167], ["N", 0.6306, 0.7062, 0.7555], ["N", 0.8882, 0.0328, 0.8888], ["Zr", 0.4329, 0.3462, 0.6972], ["O", 0.9964, 0.4502, 0.7926], ["O", 0.3314, 0.1728, 0.6623], ["Zr", 0.1625, 0.9927, 0.6912], ["O", 0.8461, 0.6581, 0.6618], ["O", 0.6791, 0.1296, 0.8426], ["O", 0.1503, 0.3364, 0.9609], ["O", 0.4703, 0.8091, 0.854], ["O", 0.8188, 0.6509, 0.964], ["Zr", 0.8601, 0.0503, 0.6914], ["N", 0.5055, 0.0096, 0.6654], ["O", 0.1099, 0.636, 0.9055], ["O", 0.7979, 0.5527, 0.9072], ["O", 0.2185, 0.6432, 0.835], ["O", 0.5097, 0.2808, 0.8507], ["N", 0.1152, 0.0225, 0.7653], ["O", 0.3437, 0.9518, 0.8377], ["O", 0.339, 0.1553, 0.9627], ["O", 0.9038, 0.6154, 0.7508], ["O", 0.1509, 0.8375, 0.9617], ["Zr", 0.9656, 0.6628, 0.9334], ["O", 0.1834, 0.342, 0.6596], ["Zr", 0.1838, 0.4553, 0.816], ["Zr", 0.1489, 0.9468, 0.8118], ["Zr", 0.5779, 0.6718, 0.7003], ["N", 0.8664, 0.9599, 0.7315], ["O", 0.1724, 0.1598, 0.9081], ["O", 0.5062, 0.4931, 0.9621], ["O", 0.9062, 0.8256, 0.801], ["Zr", 0.4989, 0.3593, 0.8101], ["Zr", 0.6637, 0.2049, 0.6913], ["N", 0.8265, 0.1662, 0.9588], ["O", 0.5045, 0.5092, 0.6618], ["O", 0.0517, 0.3274, 0.9057]]}, "structure_after_r2scan": {"lattice_angstrom": [[9.228, 5.328, 0.0], [-9.228, 5.328, 0.0], [0.0, 0.0, 43.892]], "sites_fractional": [["Si", 0.0023, 0.4999, 0.6259], ["Si", 0.1714, 0.835, 0.6241], ["Si", 0.0026, 0.0028, 0.6241], ["Si", 0.17, 0.3343, 0.6226], ["Si", 0.3339, 0.6659, 0.6249], ["Si", 0.3352, 0.1686, 0.6243], ["Si", 0.5022, 0.5027, 0.6243], ["Si", 0.671, 0.8348, 0.6264], ["Si", 0.5024, 0.0026, 0.6262], ["Si", 0.6662, 0.3366, 0.6233], ["Si", 0.8365, 0.6648, 0.625], ["Si", 0.8331, 0.1721, 0.6233], ["C", 0.1686, 0.6675, 0.6105], ["C", 0.3363, 0.0024, 0.6104], ["C", 0.1684, 0.1666, 0.6097], ["C", 0.3362, 0.5026, 0.6097], ["C", 0.5029, 0.8341, 0.6119], ["C", 0.4994, 0.3355, 0.6099], ["C", 0.6704, 0.6692, 0.6111], ["C", 0.8347, 0.0025, 0.6112], ["C", 0.666, 0.1685, 0.6098], ["C", 0.836, 0.5001, 0.61], ["C", 0.0026, 0.835, 0.611], ["C", 0.0022, 0.3346, 0.6098], ["Si", 0.1668, 0.6665, 0.5673], ["Si", 0.3342, 0.0005, 0.5673], ["Si", 0.1669, 0.1662, 0.5668], ["Si", 0.3341, 0.5009, 0.5669], ["Si", 0.5006, 0.8333, 0.5679], ["Si", 0.4995, 0.3335, 0.5669], ["Si", 0.6672, 0.6671, 0.5675], ["Si", 0.8332, 0.0001, 0.5674], ["Si", 0.6661, 0.1667, 0.567], ["Si", 0.8341, 0.4999, 0.5672], ["Si", 0.0005, 0.8335, 0.5674], ["Si", 0.0, 0.3338, 0.567], ["C", 0.1667, 0.5, 0.5528], ["C", 0.3333, 0.8333, 0.5528], ["C", 0.1667, 1.0, 0.5528], ["C", 0.3333, 0.3333, 0.5528], ["C", 0.5, 0.6667, 0.5528], ["C", 0.5, 0.1667, 0.5528], ["C", 0.6667, 0.5, 0.5528], ["C", 0.8333, 0.8333, 0.5528], ["C", 0.6667, 1.0, 0.5528], ["C", 0.8333, 0.3333, 0.5528], ["C", 0.0, 0.6667, 0.5528], ["C", 0.0, 0.1667, 0.5528], ["Si", 0.1667, 0.5, 0.5096], ["Si", 0.3333, 0.8333, 0.5096], ["Si", 0.1667, 1.0, 0.5096], ["Si", 0.3333, 0.3333, 0.5096], ["Si", 0.5, 0.6667, 0.5096], ["Si", 0.5, 0.1667, 0.5096], ["Si", 0.6667, 0.5, 0.5096], ["Si", 0.8333, 0.8333, 0.5096], ["Si", 0.6667, 1.0, 0.5096], ["Si", 0.8333, 0.3333, 0.5096], ["Si", 0.0, 0.6667, 0.5096], ["Si", 0.0, 0.1667, 0.5096], ["C", 0.1667, 0.6667, 0.4953], ["C", 0.3333, 0.0, 0.4953], ["C", 0.1667, 0.1667, 0.4953], ["C", 0.3333, 0.5, 0.4953], ["C", 0.5, 0.8333, 0.4953], ["C", 0.5, 0.3333, 0.4953], ["C", 0.6667, 0.6667, 0.4953], ["C", 0.8333, 0.0, 0.4953], ["C", 0.6667, 0.1667, 0.4953], ["C", 0.8333, 0.5, 0.4953], ["C", 0.0, 0.8333, 0.4953], ["C", 0.0, 0.3333, 0.4953], ["Si", 0.1667, 0.6667, 0.4522], ["Si", 0.3333, 0.0, 0.4522], ["Si", 0.1667, 0.1667, 0.4522], ["Si", 0.3333, 0.5, 0.4522], ["Si", 0.5, 0.8333, 0.4522], ["Si", 0.5, 0.3333, 0.4522], ["Si", 0.6667, 0.6667, 0.4522], ["Si", 0.8333, 0.0, 0.4522], ["Si", 0.6667, 0.1667, 0.4522], ["Si", 0.8333, 0.5, 0.4522], ["Si", 0.0, 0.8333, 0.4522], ["Si", 0.0, 0.3333, 0.4522], ["C", 1.0, 0.5, 0.438], ["C", 0.1667, 0.8333, 0.438], ["C", 0.0, 0.0, 0.438], ["C", 0.1667, 0.3333, 0.438], ["C", 0.3333, 0.6667, 0.438], ["C", 0.3333, 0.1667, 0.438], ["C", 0.5, 0.5, 0.438], ["C", 0.6667, 0.8333, 0.438], ["C", 0.5, 1.0, 0.438], ["C", 0.6667, 0.3333, 0.438], ["C", 0.8333, 0.6667, 0.438], ["C", 0.8333, 0.1667, 0.438], ["Si", 1.0, 0.5, 0.3949], ["Si", 0.1667, 0.8333, 0.3949], ["Si", 0.0, 0.0, 0.3949], ["Si", 0.1667, 0.3333, 0.3949], ["Si", 0.3333, 0.6667, 0.3949], ["Si", 0.3333, 0.1667, 0.3949], ["Si", 0.5, 0.5, 0.3949], ["Si", 0.6667, 0.8333, 0.3949], ["Si", 0.5, 1.0, 0.3949], ["Si", 0.6667, 0.3333, 0.3949], ["Si", 0.8333, 0.6667, 0.3949], ["Si", 0.8333, 0.1667, 0.3949], ["C", 0.1667, 0.6667, 0.3805], ["C", 0.3333, 0.0, 0.3805], ["C", 0.1667, 0.1667, 0.3805], ["C", 0.3333, 0.5, 0.3805], ["C", 0.5, 0.8333, 0.3805], ["C", 0.5, 0.3333, 0.3805], ["C", 0.6667, 0.6667, 0.3805], ["C", 0.8333, 0.0, 0.3805], ["C", 0.6667, 0.1667, 0.3805], ["C", 0.8333, 0.5, 0.3805], ["C", 0.0, 0.8333, 0.3805], ["C", 0.0, 0.3333, 0.3805], ["H", 0.1667, 0.6667, 0.3561], ["H", 0.3333, 0.0, 0.3561], ["H", 0.1667, 0.1667, 0.3561], ["H", 0.3333, 0.5, 0.3561], ["H", 0.5, 0.8333, 0.3561], ["H", 0.5, 0.3333, 0.3561], ["H", 0.6667, 0.6667, 0.3561], ["H", 0.8333, 0.0, 0.3561], ["H", 0.6667, 0.1667, 0.3561], ["H", 0.8333, 0.5, 0.3561], ["H", 0.0, 0.8333, 0.3561], ["H", 0.0, 0.3333, 0.3561], ["Si", 0.999, 0.4999, 0.9996], ["Si", 0.1618, 0.8307, 0.9996], ["Si", 0.0015, 0.9997, 0.9995], ["Si", 0.1637, 0.3323, 0.9989], ["Si", 0.3293, 0.6638, 0.0003], ["Si", 0.3337, 0.165, 0.9997], ["Si", 0.4983, 0.4969, 0.9989], ["Si", 0.6636, 0.8291, 0.9994], ["Si", 0.495, 0.9933, 0.0016], ["Si", 0.6646, 0.3335, 0.0004], ["Si", 0.8286, 0.6647, 0.0015], ["Si", 0.8313, 0.1653, 0.9984], ["C", 0.1637, 0.6659, 0.0143], ["C", 0.33, 0.9964, 0.0141], ["C", 0.167, 0.1672, 0.0135], ["C", 0.3312, 0.4971, 0.0135], ["C", 0.4982, 0.83, 0.0147], ["C", 0.4983, 0.3316, 0.0143], ["C", 0.6626, 0.6643, 0.0145], ["C", 0.8323, 0.9982, 0.0128], ["C", 0.6636, 0.1641, 0.0135], ["C", 0.8324, 0.4983, 0.0144], ["C", 0.9977, 0.8326, 0.0144], ["C", 0.9974, 0.3323, 0.0135], ["Si", 0.1659, 0.6666, 0.0572], ["Si", 0.3324, 0.9991, 0.0573], ["Si", 0.1669, 0.1672, 0.0569], ["Si", 0.3329, 0.4991, 0.0568], ["Si", 0.4997, 0.8324, 0.0575], ["Si", 0.4995, 0.3331, 0.0572], ["Si", 0.6655, 0.6663, 0.0573], ["Si", 0.8332, 0.9996, 0.0567], ["Si", 0.6663, 0.1663, 0.0571], ["Si", 0.8334, 0.4994, 0.0574], ["Si", 0.9997, 0.8335, 0.0573], ["Si", 0.9995, 0.3331, 0.0569], ["C", 0.1667, 0.5, 0.0716], ["C", 0.3333, 0.8333, 0.0716], ["C", 0.1667, 1.0, 0.0716], ["C", 0.3333, 0.3333, 0.0716], ["C", 0.5, 0.6667, 0.0716], ["C", 0.5, 0.1667, 0.0716], ["C", 0.6667, 0.5, 0.0716], ["C", 0.8333, 0.8333, 0.0716], ["C", 0.6667, 1.0, 0.0716], ["C", 0.8333, 0.3333, 0.0716], ["C", 0.0, 0.6667, 0.0716], ["C", 0.0, 0.1667, 0.0716], ["Si", 0.1667, 0.5, 0.1147], ["Si", 0.3333, 0.8333, 0.1147], ["Si", 0.1667, 1.0, 0.1147], ["Si", 0.3333, 0.3333, 0.1147], ["Si", 0.5, 0.6667, 0.1147], ["Si", 0.5, 0.1667, 0.1147], ["Si", 0.6667, 0.5, 0.1147], ["Si", 0.8333, 0.8333, 0.1147], ["Si", 0.6667, 1.0, 0.1147], ["Si", 0.8333, 0.3333, 0.1147], ["Si", 0.0, 0.6667, 0.1147], ["Si", 0.0, 0.1667, 0.1147], ["C", 0.1667, 0.6667, 0.1291], ["C", 0.3333, 0.0, 0.1291], ["C", 0.1667, 0.1667, 0.1291], ["C", 0.3333, 0.5, 0.1291], ["C", 0.5, 0.8333, 0.1291], ["C", 0.5, 0.3333, 0.1291], ["C", 0.6667, 0.6667, 0.1291], ["C", 0.8333, 0.0, 0.1291], ["C", 0.6667, 0.1667, 0.1291], ["C", 0.8333, 0.5, 0.1291], ["C", 0.0, 0.8333, 0.1291], ["C", 0.0, 0.3333, 0.1291], ["Si", 0.1667, 0.6667, 0.1721], ["Si", 0.3333, 0.0, 0.1721], ["Si", 0.1667, 0.1667, 0.1721], ["Si", 0.3333, 0.5, 0.1721], ["Si", 0.5, 0.8333, 0.1721], ["Si", 0.5, 0.3333, 0.1721], ["Si", 0.6667, 0.6667, 0.1721], ["Si", 0.8333, 0.0, 0.1721], ["Si", 0.6667, 0.1667, 0.1721], ["Si", 0.8333, 0.5, 0.1721], ["Si", 0.0, 0.8333, 0.1721], ["Si", 0.0, 0.3333, 0.1721], ["C", 1.0, 0.5, 0.1863], ["C", 0.1667, 0.8333, 0.1863], ["C", 0.0, 0.0, 0.1863], ["C", 0.1667, 0.3333, 0.1863], ["C", 0.3333, 0.6667, 0.1863], ["C", 0.3333, 0.1667, 0.1863], ["C", 0.5, 0.5, 0.1863], ["C", 0.6667, 0.8333, 0.1863], ["C", 0.5, 1.0, 0.1863], ["C", 0.6667, 0.3333, 0.1863], ["C", 0.8333, 0.6667, 0.1863], ["C", 0.8333, 0.1667, 0.1863], ["Si", 1.0, 0.5, 0.2295], ["Si", 0.1667, 0.8333, 0.2295], ["Si", 0.0, 0.0, 0.2295], ["Si", 0.1667, 0.3333, 0.2295], ["Si", 0.3333, 0.6667, 0.2295], ["Si", 0.3333, 0.1667, 0.2295], ["Si", 0.5, 0.5, 0.2295], ["Si", 0.6667, 0.8333, 0.2295], ["Si", 0.5, 1.0, 0.2295], ["Si", 0.6667, 0.3333, 0.2295], ["Si", 0.8333, 0.6667, 0.2295], ["Si", 0.8333, 0.1667, 0.2295], ["C", 0.1667, 0.6667, 0.2438], ["C", 0.3333, 0.0, 0.2438], ["C", 0.1667, 0.1667, 0.2438], ["C", 0.3333, 0.5, 0.2438], ["C", 0.5, 0.8333, 0.2438], ["C", 0.5, 0.3333, 0.2438], ["C", 0.6667, 0.6667, 0.2438], ["C", 0.8333, 0.0, 0.2438], ["C", 0.6667, 0.1667, 0.2438], ["C", 0.8333, 0.5, 0.2438], ["C", 0.0, 0.8333, 0.2438], ["C", 0.0, 0.3333, 0.2438], ["H", 0.1667, 0.6667, 0.2682], ["H", 0.3333, 0.0, 0.2682], ["H", 0.1667, 0.1667, 0.2682], ["H", 0.3333, 0.5, 0.2682], ["H", 0.5, 0.8333, 0.2682], ["H", 0.5, 0.3333, 0.2682], ["H", 0.6667, 0.6667, 0.2682], ["H", 0.8333, 0.0, 0.2682], ["H", 0.6667, 0.1667, 0.2682], ["H", 0.8333, 0.5, 0.2682], ["H", 0.0, 0.8333, 0.2682], ["H", 0.0, 0.3333, 0.2682], ["O", 0.2415, 0.1704, 0.7182], ["Zr", 0.4527, 0.6001, 0.8636], ["Zr", 0.2176, 0.7578, 0.8703], ["O", 0.6622, 0.3313, 0.9627], ["Zr", 0.4919, 0.1001, 0.8698], ["O", 0.6879, 0.8398, 0.6649], ["O", 0.5046, 0.802, 0.717], ["O", 0.0073, 0.8407, 0.9111], ["N", 0.4528, 0.5263, 0.8147], ["Zr", 0.973, 0.1374, 0.9329], ["N", 0.1907, 0.8067, 0.785], ["O", 0.008, 0.5125, 0.9613], ["O", 0.4856, 0.9663, 0.7688], ["O", 0.0566, 0.7777, 0.8515], ["Zr", 0.6891, 0.9591, 0.8654], ["Zr", 0.2064, 0.0105, 0.9308], ["O", 0.3091, 0.9515, 0.8978], ["Zr", 0.9232, 0.5841, 0.695], ["O", 0.3549, 0.6505, 0.9023], ["O", 0.6449, 0.5181, 0.711], ["N", 0.3706, 0.4947, 0.7133], ["Zr", 0.8174, 0.2419, 0.8051], ["O", 0.5465, 0.2316, 0.9092], ["Zr", 0.6506, 0.9232, 0.754], ["O", 0.2565, 0.3982, 0.8561], ["O", 0.6548, 0.3365, 0.6604], ["O", 0.6492, 0.8221, 0.9617], ["O", 0.8072, 0.385, 0.7164], ["O", 0.0222, 0.2458, 0.7117], ["Zr", 0.68, 0.704, 0.8067], ["O", 0.9933, 0.2606, 0.8334], ["Zr", 0.3946, 0.829, 0.8051], ["O", 0.0063, 0.0095, 0.6626], ["O", 0.5223, 0.2226, 0.7196], ["O", 0.2972, 0.9496, 0.7179], ["O", 0.1869, 0.3388, 0.7757], ["Zr", 0.6858, 0.4229, 0.7512], ["O", 0.076, 0.0326, 0.846], ["O", 0.6119, 0.86, 0.8007], ["N", 0.7005, 0.7599, 0.8553], ["O", 0.3372, 0.1295, 0.8001], ["Zr", 0.3473, 0.1036, 0.7544], ["Zr", 0.1515, 0.4517, 0.6914], ["N", 0.6001, 0.999, 0.9037], ["Zr", 0.6451, 0.1504, 0.9384], ["O", 0.019, 0.0121, 0.9617], ["Zr", 0.4894, 0.8025, 0.9356], ["Zr", 0.1727, 0.5087, 0.9314], ["O", 0.8502, 0.1211, 0.7755], ["O", 0.1414, 0.616, 0.7183], ["O", 0.2948, 0.6224, 0.7791], ["O", 0.6724, 0.274, 0.7831], ["Zr", 0.5861, 0.4325, 0.9262], ["O", 0.3284, 0.6608, 0.6632], ["Zr", 0.0979, 0.6181, 0.7644], ["Zr", 0.3646, 0.8372, 0.6915], ["N", 0.3228, 0.6625, 0.9615], ["Zr", 0.0875, 0.2054, 0.8692], ["N", 0.012, 0.4983, 0.665], ["Zr", 0.9229, 0.8179, 0.7529], ["Zr", 0.4084, 0.516, 0.761], ["O", 0.8214, 0.1763, 0.661], ["Zr", 0.9197, 0.8515, 0.8704], ["Zr", 0.043, 0.1582, 0.7524], ["O", 0.692, 0.5167, 0.797], ["O", 0.004, 0.8033, 0.7102], ["O", 0.1859, 0.8431, 0.662], ["O", 0.4938, 0.9808, 0.9629], ["N", 0.4569, 0.3471, 0.7605], ["O", 0.5075, 0.5084, 0.8955], ["O", 0.7093, 0.071, 0.7163], ["N", 0.6304, 0.6999, 0.7553], ["N", 0.8877, 0.0228, 0.8888], ["Zr", 0.4322, 0.3403, 0.6972], ["O", 0.9948, 0.443, 0.7936], ["O", 0.3287, 0.1689, 0.6623], ["Zr", 0.1604, 0.9868, 0.691], ["O", 0.8429, 0.6555, 0.6618], ["O", 0.6761, 0.1221, 0.8423], ["O", 0.1481, 0.3322, 0.9611], ["O", 0.4712, 0.81, 0.8543], ["O", 0.8235, 0.6577, 0.9648], ["Zr", 0.857, 0.0435, 0.6906], ["N", 0.5029, 0.0037, 0.6655], ["O", 0.0976, 0.622, 0.9054], ["O", 0.7833, 0.5375, 0.9088], ["O", 0.2255, 0.6302, 0.8367], ["O", 0.5081, 0.2694, 0.8502], ["N", 0.11, 0.0116, 0.7652], ["O", 0.3361, 0.9416, 0.8378], ["O", 0.3366, 0.1527, 0.9625], ["O", 0.9007, 0.6071, 0.7505], ["O", 0.1486, 0.8317, 0.9618], ["Zr", 0.9557, 0.6531, 0.9336], ["O", 0.1798, 0.3384, 0.6595], ["Zr", 0.1802, 0.4431, 0.8157], ["Zr", 0.1441, 0.9371, 0.8118], ["Zr", 0.5775, 0.6658, 0.6999], ["N", 0.8643, 0.9527, 0.7306], ["O", 0.1706, 0.1504, 0.9083], ["O", 0.5033, 0.4888, 0.962], ["O", 0.9022, 0.8144, 0.8008], ["Zr", 0.4965, 0.3493, 0.81], ["Zr", 0.6618, 0.1985, 0.691], ["N", 0.8269, 0.1633, 0.9589], ["O", 0.5036, 0.5057, 0.6618], ["O", 0.0516, 0.3194, 0.9054]]}, "definitions": "The barrier for holes is the channel's valence edge less the insulator's, and that for electrons is the insulator's conduction edge less the channel's. By our own rule, the glass's valence edge passes over one filled level for every 20 anions, which in oxides usually puts it 0.2 to 0.7 eV under the highest, and with nitrogen can put it further. Its conduction edge passes over up to as many empty levels that are spread over fewer than ten atoms.", "run_times": ["r²SCAN and HSE06 on the channel's crystal (8 atoms): 8 s on 16 vCPUs (Intel Xeon).", "melt, quench and vibrations of the glass with PET-MAD, 6 runs (101 atoms): 2,112 to 2,162 s each on 4 vCPUs (AMD EPYC).", "r²SCAN relaxation of the glass in the DFT code, 6 runs (101 atoms): 88 to 740 s each on 16 vCPUs (AMD EPYC).", "levels of the glass in the DFT code, once with HSE06 and twice with dielectric-dependent PBE0, 6 runs (101 atoms): 194 to 850 s each on 16 vCPUs (AMD EPYC, Intel Xeon).", "melt and quench of the insulator on the channel with PET-MAD, 10 runs (275 atoms): 688 to 2,676 s each on 16 vCPUs (AMD EPYC, Intel Xeon).", "r²SCAN relaxation of the stack in the DFT code, 10 runs (371 atoms): 179 to 554 s each on 16 vCPUs (AMD EPYC, Intel Xeon)."]}